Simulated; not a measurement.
{"formula": "Na2BeGeO4", "space_group": "P2_1/c", "property": "effective masses", "method": {"name": "r²SCAN without spin–orbit coupling or phonons, as the bare bands' conductivity masses, averaged over each edge's carriers at 300 K", "program": "The DFT code and BoltzTraP2 26.3.1", "known_error": "We have no test on bands as narrow as its holes', whose masses depend strongly on the functional, and whose real carriers often hop as small polarons, while in our tests the electrons' masses of 12 semiconductors were 8% off HSE06's."}, "notes": ["A carrier's mass is the harmonic mean over directions.", "The distance to the next band is the least at one k-point, among the states within 0.1 eV of the edge.", "Coordinates of k are in the reciprocal axes of the conventional cell.", "The remaining notes are on the crystal's structure and ground state.", "The gap in r²SCAN is typically 20 to 30% too narrow, by our tests."], "structure": {"cell": {"a": 7.221, "b": 4.996, "c": 10.088, "beta": 90.29}, "sites": [["Na", "4e", 0.0009, 0.2096, 0.3906], ["Na", "4e", 0.2606, 0.6844, 0.3627], ["Be", "4e", 0.4995, 0.6566, 0.0871], ["Ge", "4e", 0.279, 0.1557, 0.1601], ["O", "4e", 0.0517, 0.2379, 0.1222], ["O", "4e", 0.3123, 0.6882, 0.6269], ["O", "4e", 0.3142, 0.218, 0.3306], ["O", "4e", 0.4545, 0.171, 0.5747]], "relaxed_in": "r²SCAN", "starting_structure": "a calculated one from the Materials Project"}, "values": {"electron_mass_mₑ": 0.45, "electron_masses_by_direction_mₑ": {"at 26° from the normal to the bc plane": 0.48, "across that direction": 0.44}, "electron_density_of_states_mass_mₑ": 0.45, "effective_density_of_conduction_states_at_300_K_per_cm3": 7.5e+18, "conduction_bottom_at": "Γ", "distance_to_the_next_conduction_band_eV": 1.65, "hole_mass_mₑ": 9.2, "hole_masses_by_direction_mₑ": {"along [101]": 5.2, "along b": 13, "at 20° from [10−1]": 17}, "hole_density_of_states_mass_mₑ": 12, "effective_density_of_valence_states_at_300_K_per_cm3": 1e+21, "valence_top_at": "zone-boundary point k = (0, 0.5, 0)", "distance_to_the_next_valence_band_eV": 0.0}, "ground_state": {"method": "r²SCAN", "program": "dft", "energy_above_hull_meV_per_atom": 0, "magnetic_order": "none"}, "notes_on_the_results": {"notes": ["Two bands meet at the valence top."]}, "run_times": {"this_property": ["r²SCAN single point with band energies, 5 runs (32 atoms, 32 k-points): from 13 s (bands at 44 k-points) to 36 s (bands at 250 k-points) on 16 vCPUs (AMD EPYC), summing to 2.3 min.", "r²SCAN single point with band energies (32 atoms, 32 k-points, bands at 5 k-points): 15 s on 4 vCPUs (AMD EPYC).", "BoltzTraP2, band interpolation and Boltzmann transport (32 atoms, 11 bands, 395 irreducible k-points): 24 s on 4 vCPUs (Intel Xeon).", "Together these used 39 vCPU-minutes."]}}